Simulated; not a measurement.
{"formula": "ScCl3", "space_group": "R-3", "property": "Seebeck coefficient against doping and temperature", "of": {"carriers": "holes"}, "method": {"name": "Boltzmann equation at a constant relaxation time, on r²SCAN's bands with spin–orbit coupling and without rVV10", "program": "The DFT code and BoltzTraP2 26.3.1", "known_error": "In our only tests with gaps over 1 eV in r²SCAN, on three oxides and TiCoSb, whose gaps reach 2.2 eV, it fell short of all 14 measured coefficients, typically by a third."}, "notes": ["BoltzTraP2 interpolated the bands from 130 k-points that symmetry leaves distinct, and misses further points near the edges by about 1 meV.", "Each mass is that of one parabolic band with as many holes and the same conductivity or Seebeck coefficient.", "The values without an axis are for grains of all orientations side by side.", "While one sign of carrier conducts, the coefficient depends on how the relaxation time changes with energy, and not on its length. The second set of values has scattering in proportion to the density of states, which in doped crystals missed measurements by more, nearly always falling short, and sometimes had the wrong sign.", "Doping only moves the Fermi level in the static crystal's bands, which is crude at 10²¹ per cm³. Phonon drag and polarons are left out, and whether the crystal can be so doped or so heated isn't calculated.", "The remaining notes are on the crystal's structure and ground state.", "The gap of a halide in r²SCAN+rVV10 is typically 25 to 35% too narrow, by our tests."], "caution": "Some of these results are doubtful; see the notes after them.", "values": {"net_doping_per_cm3": [1e+18, 1e+19, 1e+20, 1e+21], "seebeck_coefficient_microvolt_per_K": {"300 K": [628, 430, 235, 75], "600 K": [724, 526, 329, 153], "900 K": [791, 593, 396, 209]}, "seebeck_coefficient_with_scattering_by_density_of_states_microvolt_per_K": {"300 K": [594, 395, 199, 22], "600 K": [665, 467, 269, 78], "900 K": [721, 523, 325, 131]}, "seebeck_coefficient_by_axis_microvolt_per_K": {"a": {"300 K": [666, 468, 270, 98], "600 K": [762, 564, 367, 186], "900 K": [827, 629, 431, 241]}, "c": {"300 K": [616, 417, 222, 62], "600 K": [703, 505, 308, 130], "900 K": [766, 568, 371, 183]}}, "conductivity_over_relaxation_time_1e18_per_ohm_m_s": {"300 K": [0.015, 0.14, 1.4, 11], "600 K": [0.01, 0.099, 0.97, 7.8], "900 K": [0.0065, 0.065, 0.64, 5.6]}, "conductivity_over_relaxation_time_by_axis_1e18_per_ohm_m_s": {"a": {"300 K": [0.0056, 0.056, 0.57, 6.0], "600 K": [0.0052, 0.052, 0.52, 4.8], "900 K": [0.0041, 0.041, 0.4, 3.8]}, "c": {"300 K": [0.032, 0.32, 3.1, 20], "600 K": [0.02, 0.19, 1.9, 14], "900 K": [0.011, 0.11, 1.1, 9.3]}}, "fermi_level_below_the_valence_band_top_eV": {"300 K": [-0.14, -0.08, -0.01, 0.1], "600 K": [-0.33, -0.21, -0.09, 0.05], "900 K": [-0.56, -0.38, -0.2, -0.01]}, "conductivity_mass_in_electron_masses": {"300 K": [1.9, 1.9, 2.0, 2.6], "600 K": [2.8, 2.8, 2.9, 3.6], "900 K": [4.3, 4.3, 4.4, 5.0]}, "seebeck_mass_in_electron_masses": {"300 K": [2.8, 2.8, 2.8, 2.6], "600 K": [3.0, 3.0, 3.0, 3.1], "900 K": [3.3, 3.4, 3.4, 3.5]}, "highest_power_factor_over_relaxation_time_1e10_W_per_m_K2_s": {"300 K": 8.8, "600 K": 18, "900 K": 24}, "doping_at_that_power_factor_per_cm3": {"300 K": 2e+20, "600 K": 9e+20, "900 K": 1e+21}, "seebeck_coefficient_at_that_power_factor_microvolt_per_K": {"300 K": 167, "600 K": 163, "900 K": 209}, "gap_of_these_bands_eV": 4.08}, "structure": {"cell": {"a": 6.346, "c": 17.579}, "sites": [["Sc", "6c", 0, 0, 0.1665], ["Cl", "18f", -0.0005, 0.3555, 0.5803]], "relaxed_in": "r²SCAN+rVV10", "starting_structure": "a measured one from the Crystallography Open Database"}, "ground_state": {"method": "r²SCAN+rVV10", "program": "dft", "energy_above_hull_meV_per_atom": 0, "magnetic_order": "none"}, "notes_on_the_results": {"notes": ["The bands have a gap of 4.08 eV, against a gap of 4.10 eV without spin–orbit coupling.", "Within 0.3 eV of their top, the valence bands have maxima at Γ (one valley), at Γ (one valley, 0.13 eV lower), at Γ (one valley, 0.24 eV lower) and at Γ (one valley, 0.29 eV lower).", "The highest power factor is sought among the dopings of 10¹⁷ to 10²¹ per cm³ that give the coefficient the carriers' own sign, and leave the Fermi level within 0.5 eV of the gap. At 900 K it is still rising at one of those limits."]}, "run_times": {"this_property": ["r²SCAN single point, 2 runs (8 atoms): 5 s (4×4×4 k-mesh) and 7 s (6×6×6 k-mesh) on 4 vCPUs (AMD EPYC).", "r²SCAN single point with band energies, 3 runs (8 atoms, 4×4×4 k-mesh): from 6 s (bands at 15 k-points) to 11 s (bands at 72 k-points) on 4 vCPUs (AMD EPYC), summing to 27 s.", "r²SCAN+SOC single point with band energies, 2 runs (8 atoms, 4×4×4 k-mesh): 9 s (bands at 40 k-points) and 16 s (bands at 127 k-points) on 16 vCPUs (AMD EPYC).", "r²SCAN+SOC single point with band energies (8 atoms, 4×4×4 k-mesh, bands at 3 k-points): 15 s on 4 vCPUs (Intel Xeon).", "BoltzTraP2, band interpolation and Boltzmann transport (8 atoms, 14 bands, 130 irreducible k-points): 8 s on 4 vCPUs (Intel Xeon).", "BoltzTraP2, band interpolation and search for valleys (8 atoms, 14 bands, 130 irreducible k-points): 3 s on 4 vCPUs (Intel Xeon).", "Together these used 11 vCPU-minutes."]}}